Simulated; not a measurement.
{"formula": "AuIn6Ge2", "space_group": "P-62m", "property": "optical response and colour of a metal", "method": {"name": "r²SCAN", "program": "dft", "known_error": "In our tests on 21 metals, its reflectance near 633 nm missed the measured one by 4 percentage points in the median, but by 19 to 28 in copper, TiN and AuAl₂, and in an earlier test by 38 in VN."}, "notes": ["The spectrum is that of independent particles, without local fields or spin–orbit coupling. The free electrons' damping isn't calculated, but taken as 0.1 eV. The transitions between bands are smeared by 0.1 eV, and their lifetimes, which would smooth peaks and dips, are left out.", "A reflectance is a flat surface's at normal incidence, and the colour is that of its mirror reflection in daylight. They and ε are means over polarisations. The film is free-standing and has that mean ε, and the sunlight is AM1.5G. The sphere is far smaller than the wavelength, and a value for a range is a mean over photon energy.", "The lowest plasmon is taken as the first energy at which ε₁ rises through zero with an ε₂ under 2, or under 5 if that zero is sharp. The strongest peak of energy loss can lie far higher. Over 8 eV ε₁ often grazes zero, so the plasmon can be many eV wide, and another zero could have counted. Its energy hasn't been tested against measurement."], "structure": {"cell": {"a": 7.556, "c": 4.29}, "sites": [["Au", "1a", 0, 0, 0], ["In", "3f", 0.3981, 0, 0], ["In", "3g", 0.741, 0, 0.5], ["Ge", "2d", "1/3", "2/3", 0.5]], "relaxed_in": "r²SCAN", "starting_structure": "a calculated one from the Alexandria database"}, "values": {"unscreened_plasma_energy_of_free_electrons_eV": 5.95, "least_unscreened_plasma_energy_over_polarisations_eV": 5.85, "polarisation_of_plasmon_and_onset": "none, as they are those of the mean ε", "lowest_plasmon_eV": 12.23, "interband_onset_eV": null, "reflectance_percent": {"450 nm": 81, "550 nm": 80, "633 nm": 79, "650 nm": 79}, "permittivity_at_633_nm": {"ε1": -30, "ε2": 31}, "interband_ε2": {"0.5 eV": 127, "0.75 eV": 109, "1 eV": 78, "1.25 eV": 67, "1.5 eV": 56, "2 eV": 30, "3 eV": 10, "5 eV": 2.5}, "plasmonic_quality_−ε1/ε2_at_633_nm": 0.97, "colour_CIELAB": {"L*": 92, "a*": -1, "b*": -1, "C*": 1}, "sunlight_absorbed_by_an_opaque_piece_percent": 20, "daylight_through_a_10_nm_film_percent": 11, "width_of_hyperbolic_range_eV": 0.0, "absorption_of_a_small_sphere_in_water_um2_per_um3": {"400 to 700 nm": 6.5, "700 to 1350 nm": 1.9}, "mean_interband_ε2_from_800_to_2500_nm": 86}, "ground_state": {"method": "r²SCAN", "program": "dft", "energy_above_hull_meV_per_atom": 112, "magnetic_order": "none"}, "notes_on_the_results": {"notes": ["The free electrons' plasma energy is 5.95 eV (5.9 across c and 6.1 along c). With the transitions between bands, the lowest plasmon lies at 12.23 eV, where the mean ε₁ rises through zero and ε₂, with the free electrons' part, is 0.41.", "The mean ε₂ of the transitions between bands is already over 1 at 0.3 eV, the lowest energy that is looked at, so no onset is given. A clear window, in which it stays under 1 just above the plasmon, is looked for only where the plasmon lies under 5 eV.", "At 633 nm, depending on the polarisation, it reflects 82% across c and 73% along c, a contrast of 8 points by the unrounded values.", "The absorption of a small sphere of it in water has no strong, clear peak between 0.5 and 5 eV, but rises to 97 μm² per μm³ by 5 eV. The sphere's plasmon needs ε₁ near −3.5 and a small ε₂."]}, "run_times": {"this_property": ["r²SCAN single point with independent-particle optics (9 atoms, 360 k-points, 124 bands, k·p interpolation between the k-points): 2.0 min on 4 vCPUs (Intel Xeon)."]}}